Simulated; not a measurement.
{"formula": "Y2MgCu3", "space_group": "P-3m1", "property": "electric field gradients and quadrupole couplings", "method": {"name": "r²SCAN", "program": "dft", "known_error": "In our tests on 74 crystals, 83 quadrupole couplings of various elements lay typically 10% from the measured ones, and within 25% four times in five, though small ones can be far off."}, "notes": ["The gradients are for atoms at rest. Vzz is the tensor's principal value of largest size. A coupling is the size of eQVzz/h, for the isotope's tabulated quadrupole moment Q (Stone, IAEA, INDC(NDS)-0833, 2021). A site's number counts its element's sites in the structure's order."], "caution": "Some of these results are doubtful; see the notes after them.", "structure": {"cell": {"a": 4.765, "c": 11.639}, "sites": [["Y", "1a", 0, 0, 0], ["Y", "1b", 0, 0, 0.5], ["Y", "2d", "1/3", "2/3", 0.1805], ["Mg", "2d", "1/3", "2/3", 0.6634], ["Cu", "2c", 0, 0, 0.2523], ["Cu", "2d", "1/3", "2/3", 0.4265], ["Cu", "2d", "1/3", "2/3", 0.9132]], "relaxed_in": "r²SCAN", "starting_structure": "a calculated one from the Alexandria database"}, "values": {"sites": {"Y1": {"Vzz_1e21_V_per_m2": 0.26, "asymmetry": 0.0}, "Y2": {"Vzz_1e21_V_per_m2": 1.66, "asymmetry": 0.0}, "Y3": {"Vzz_1e21_V_per_m2": 0.28, "asymmetry": 0.0}, "Mg": {"Vzz_1e21_V_per_m2": -0.09, "asymmetry": 0.0, "isotope": "25Mg", "quadrupole_coupling_size_MHz": 0.424, "highest_NQR_line_MHz": 0.127}, "Cu1": {"Vzz_1e21_V_per_m2": 0.77, "asymmetry": 0.0, "Vzz_axis": "along c (towards a neighbouring Y)", "isotope": "63Cu", "quadrupole_coupling_size_MHz": 4.09, "highest_NQR_line_MHz": 2.04}, "Cu2": {"Vzz_1e21_V_per_m2": 0.64, "asymmetry": 0.0, "Vzz_axis": "along c (along its bonds to Mg and Y)", "isotope": "63Cu", "quadrupole_coupling_size_MHz": 3.39, "highest_NQR_line_MHz": 1.7}, "Cu3": {"Vzz_1e21_V_per_m2": -1.73, "asymmetry": 0.0, "Vzz_axis": "along c (along its bonds to Mg and Y)", "isotope": "63Cu", "quadrupole_coupling_size_MHz": 9.19, "highest_NQR_line_MHz": 4.6}}}, "ground_state": {"method": "r²SCAN", "program": "dft", "energy_above_hull_meV_per_atom": 54, "magnetic_order": "none"}, "notes_on_the_results": {"notes": ["By Löwdin's projections, Cu1's d orbitals hold 9.73 electrons, and dxy + dx²−y² − (dxz + dyz)/2 − dz² is +0.01, with z along the axis of Vzz; Cu2's d orbitals hold 9.76 electrons, and dxy + dx²−y² − (dxz + dyz)/2 − dz² is 0.00, with z along the axis of Vzz; Cu3's d orbitals hold 9.72 electrons, and dxy + dx²−y² − (dxz + dyz)/2 − dz² is −0.01, with z along the axis of Vzz. These counts move charge from anions to cations, so they compare only between sites with like neighbours, and to about 0.03 electron. A positive imbalance makes Vzz more positive, but uneven p orbitals, which aren't counted, often outweigh it.", "At Y1, Y2, Y3 and Mg, a coarser mesh of k-points may change the gradient by up to a quarter, or by 0.04 × 10²¹ V/m² where it is small."]}, "run_times": {"this_property": ["r²SCAN single point with electric field gradients, 2 runs (12 atoms): 11 s (540 k-points) and 19 s (882 k-points) on 16 vCPUs (Intel Xeon).", "r²SCAN single point (12 atoms, 540 k-points): 19 s on 16 vCPUs (Intel Xeon).", "Together these used 13 vCPU-minutes."]}}